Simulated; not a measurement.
{"formula": "LaNiRu", "space_group": "Imma", "property": "Bader charges", "method": {"name": "r²SCAN, with Bader's analysis of the density", "program": "our DFT code", "known_error": "In our tests on over 100 crystals, our DFT code's and VASP's mean charges of an element differed by 0.01 e in the median, and by about 0.3 e at most, in perchlorates, where our DFT code's match a calculation with all the electrons."}, "notes": ["A Bader charge is not an oxidation state: in a salt it's usually smaller, and in an alloy it also counts how the atoms share the space.", "Our own script averages the atoms' charges, and gives any maximum of the density on a bond between two like atoms of a non-metal or metalloid to those atoms.", "Electrons between the atoms, as in an electride, count as an atom's unless the density has a maximum there."], "caution": "The crystal's structure or ground state is in some doubt; see the notes after the results.", "structure": {"cell": {"a": 5.076, "b": 5.319, "c": 7.798}, "sites": [["La", "4e", 0, 0.25, 0.6206], ["Ni", "4a", 0, 0, 0], ["Ru", "4c", 0.25, 0.25, 0.25]], "relaxed_in": "r²SCAN", "starting_structure": "a calculated one from the Open Quantum Materials Database"}, "values": {"mean_charges_e": {"La": 1.21, "Ni": -0.48, "Ru": -0.73}, "mean_basin_volumes_Å3": {"La": 19.4, "Ni": 14.7, "Ru": 18.6}}, "ground_state": {"method": "r²SCAN", "program": "our DFT code", "energy_above_hull_meV_per_atom": 0, "magnetic_order": "ferromagnetic", "kind_of_order_is_decided_in_this_method": false}, "notes_on_the_results": {"notes": ["The remaining notes are on the crystal's structure and ground state.", "The magnetic order is undecided, since the lowest states are too close to rank with confidence. DFT often gives a metal weak moments that the real one lacks, so this one's may not be real."]}, "run_times": {"this_property": ["Our DFT code, r²SCAN single point with Bader charges (6 atoms, 800 k-points, spin-polarised): 2.4 min on 4 vCPUs (AMD EPYC)."]}}